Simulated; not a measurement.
{"formula": "SrV(PO4)2", "space_group": "C2/m", "property": "dielectric response", "method": {"name": "r²SCAN+U (U = 1 eV on V) finite displacements for the vibrations and the Born charges, by forces and Berry phases, and HSE06 perturbation theory for the electronic permittivity, at 0 K, in its magnetic order and averaged over that order's domains", "program": "dft", "known_error": "In our tests of this method on magnetic insulators in which HSE06 gave a value, most of them with a U, the electronic permittivity was typically 5% from the measured one (12 crystals, whose mean errors reached 10%), and the static one typically 7% (15, many measured at room temperature, whose mean errors reached 21%)."}, "notes": ["Perturbation theory here doesn't take r²SCAN with spin, so the electronic permittivity is HSE06's, on the same structure.", "The indices and the reflectance, at normal incidence, hold well below the gap and above the vibrations, and the polarisability is by Clausius and Mossotti's relation. A single permittivity is a mean over directions, and the single index and the reflectance follow from the mean electronic permittivity. The principal indices are listed lowest first, and the birefringence is their spread.", "Tensors have x along a and y in the plane of a and b, and a Born tensor is that of the atom at its site's listed position, with a row for each direction of the field. An element's sites are numbered in the structure's order.", "The listed frequencies are harmonic, at Γ and transverse, with each degenerate set given once. Stability away from Γ wasn't calculated.", "The remaining notes are on the crystal's structure and ground state.", "r²SCAN+U can choose the wrong magnetic order, or give one to a crystal that really has none.", "A U can give moments to a compound with one d electron that really has none, as it does the metal SrVO₃, and VO₂, whose ions really pair."], "values": {"static_permittivity": 18.5, "electronic_permittivity": 3.29, "ionic_permittivity": 15.2, "refractive_index": 1.81, "principal_refractive_indices": [1.745, 1.803, 1.891], "birefringence": 0.146, "reflectance_below_the_gap": 0.084, "electronic_polarisability_Å3_per_formula_unit": 15.7, "static_permittivity_tensor": [[13.3, 0, 0.76], [0, 34.3, 0], [0.76, 0, 7.74]], "electronic_permittivity_tensor": [[3.55, 0, 0.12], [0, 3.25, 0], [0.12, 0, 3.07]], "born_charges_e": [{"site": "Sr", "mean": 2.65, "tensor": [[2.35, 0, 0.14], [0, 2.31, 0], [-0.3, 0, 3.31]]}, {"site": "V", "mean": 5.23, "tensor": [[6.69, 0, -1.02], [0, 5.2, 0], [1.05, 0, 3.79]]}, {"site": "P", "mean": 4.3, "tensor": [[4.69, 0, 1.3], [0, 4.75, 0], [-0.26, 0, 3.47]]}, {"site": "O1", "mean": -2.27, "tensor": [[-4.17, 0, -1.52], [0, -1.15, 0], [-1.13, 0, -1.48]]}, {"site": "O2", "mean": -1.78, "tensor": [[-1.72, 0, 0.07], [0, -1.44, 0], [0.54, 0, -2.19]]}, {"site": "O3", "mean": -2.1, "tensor": [[-1.66, -1.06, 0.29], [-0.85, -2.95, 0.82], [0.24, 0.57, -1.68]]}], "infrared_active_frequencies_cm-1": [42, 98, 151, 163, 221, 259, 303, 315, 403, 433, 481, 509, 584, 666, 919, 965, 1000, 1108], "permittivity_that_each_adds": [8.19, 0.41, 0.07, 0.98, 0.15, 0.22, 1.91, 1.38, 0.07, 0.1, 0.42, 0.12, 0.0, 0.08, 0.49, 0.38, 0.05, 0.14], "other_optical_frequencies_cm-1": [121, 159, 205, 231, 270, 371, 431, 470, 518, 565, 651, 915, 986, 1027, 1184], "highest_polar_longitudinal_frequency_cm-1": 1197}, "structure": {"cell": {"a": 7.96, "b": 5.2, "c": 7.368, "beta": 94.61}, "sites": [["Sr", "2a", 0, 0, 0], ["V", "2c", 0, 0, 0.5], ["P", "4i", 0.3688, 0, 0.7158], ["O", "4i", 0.2277, 0, 0.5579], ["O", "4i", 0.3055, 0, 0.903], ["O", "8j", 0.0242, 0.2558, 0.3071]], "relaxed_in": "r²SCAN+U (U = 1 eV on V)", "starting_structure": "a calculated one from the Open Quantum Materials Database"}, "ground_state": {"method": "r²SCAN+U", "program": "dft", "energy_above_hull_meV_per_atom": 0, "magnetic_order": "antiferromagnetic"}, "notes_on_the_results": {"notes": ["Of the 15.2 that the ions add to the mean permittivity, 8.19 comes from the vibration at 42 cm⁻¹ (kinetic energy 54% Sr and 39% O), 1.91 from that at 303 cm⁻¹ (66% V and 25% O) and 1.38 from that at 315 cm⁻¹ (56% V and 43% O). The polar vibrations' mean frequency, weighted by what each adds and taken over inverse squares, is 56 cm⁻¹.", "The lowest optical vibration's kinetic energy is 54% Sr and 39% O, and the highest one's 58% O and 42% P.", "The structure's symmetry forbids piezoelectricity.", "For comparison, the crystal was relaxed again and calculated wholly in PBEsol, with a U of 2.4 eV on V. Its volume there is 0.2% smaller. Its gap on the k-mesh is then 1.51 eV. That gives a mean electronic permittivity of 3.84 and no firm static one, with the lowest vibration at 21 cm⁻¹. That relaxation, and any run in PBEsol with phonons or Berry phases, count in this record's times, but not in its values."]}, "run_times": {"this_property": ["r²SCAN+U finite-difference Γ-point phonons with their ground state (24 atoms, 54 k-points, spin-polarised): 14 min on 16 vCPUs (Intel Xeon).", "r²SCAN+U single point with Berry-phase polarisation, 37 runs (24 atoms, 96 k-points, spin-polarised): 18 to 74 s each on 16 vCPUs, summing to 27 min.", "HSE06 single point (24 atoms, 16 k-points, spin-polarised): 4.4 min on 16 vCPUs (Intel Xeon).", "HSE06 DFPT permittivity and Born charges with their ground state (24 atoms, 16 k-points, further k-points of its own for the field's response, spin-polarised): 5.2 min on 32 vCPUs (AMD EPYC).", "PBEsol+U single point, 3 runs (24 atoms, spin-polarised): from 9 s (45 k-points) to 23 s (160 k-points) on 16 vCPUs (AMD EPYC), summing to 43 s.", "PBEsol+U single point, 2 runs (24 atoms, 24 k-points, spin-polarised, light settings): 11 s each on 4 vCPUs (AMD EPYC).", "PBEsol+U search for the lowest filling of the orbitals, 2 runs (24 atoms, 12 k-points, spin-polarised, light settings): 7 to 49 s each on 4 vCPUs (AMD EPYC).", "PBEsol+U relaxation (24 atoms, 45 k-points, spin-polarised, 7 steps): 21 s on 16 vCPUs (AMD EPYC).", "PBEsol+U single point with band energies, 3 runs (24 atoms, 160 k-points, spin-polarised): from 24 s (bands at 15 k-points) to 44 s (bands at 147 k-points) on 16 vCPUs (AMD EPYC), summing to 1.7 min.", "PBEsol+U DFPT Γ-point phonons, permittivity and Born charges with their ground state (24 atoms, 54 k-points, further k-points of its own for the field's response, spin-polarised): 2.9 min on 16 vCPUs (Intel Xeon).", "PBEsol+U DFPT Γ-point phonons with their ground state (24 atoms, 225 k-points, spin-polarised): 11 min on 16 vCPUs (Intel Xeon).", "Together these used 19 vCPU-hours."]}}